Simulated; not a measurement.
{"formula": "K2CdZr(C2O4)4·8H2O", "space_group": "I-4", "property": "orbital make-up of the electronic states", "method": {"name": "r²SCAN+rVV10, with Löwdin's projections of the states", "program": "our DFT code", "known_error": "In our tests on 61 crystals, our DFT code and VASP agreed within 0.05 eV on a centre and 1 point on a share nine times in ten, but another choice of orbitals often changes a share by 10 to 60% of itself, and typically moves a centre by 0.1 eV, or by 0.3 for an early metal's d and 0.7 for a metal's p."}, "notes": ["Our DFT code projects the states on free atoms' orbitals, made orthogonal by Löwdin's method, and our own script averages over energy, so counts and shares are approximate.", "A shell's centre is the mean energy of the middle 80% of its filled states, over all its element's atoms, and its marks are the means around their 10% and 90% points. Its count includes its share of the bonds, so a formally empty shell has one too.", "In our tests against measurement (in arXiv:1505.05245 and arXiv:2007.11150), r²SCAN put the d states of Zn and Cd 1.6 to 3.2 eV too high.", "Energies are from the valence-band top, and states are counted down to −12 eV, or −17 for K 3p and Cd 4d. A shell may have gaps between its marks, so its centre is a mean and needn't be a level. Weight in a distant band can pull a mark far out, and the centre too.", "The shares of the highest filled and the lowest empty state are means over any states that are degenerate with them. Those within 0.3 eV can differ, since a flatter band nearby can outweigh that state.", "The rest of the states lies in shells that aren't named, such as most elements' outer s, or in no orbital, as between the atoms. Most metals' empty p shells aren't projected on, so their neighbours' counts and shares take in part of that weight.", "The remaining notes are on the crystal's structure and ground state.", "The gap in r²SCAN+rVV10 is typically 20 to 30% too narrow, by our tests."], "caution": "Some of these results are doubtful; see the notes after them.", "structure": {"cell": {"a": 11.188, "c": 8.689}, "sites": [["K", "2a", 0, 0, 0], ["K", "2c", 0, 0.5, 0.25], ["Cd", "2b", 0, 0, 0.5], ["Zr", "2d", 0, 0.5, 0.75], ["H", "8g", 0.0894, 0.2428, 0.261], ["H", "8g", 0.0921, 0.7401, 0.9906], ["H", "8g", 0.1698, 0.7487, 0.1388], ["H", "8g", 0.1679, 0.2511, 0.1126], ["C", "8g", -0.0002, 0.2759, 0.5464], ["C", "8g", 0.0077, 0.771, 0.7117], ["O", "8g", 0, 0.2039, 0.4379], ["O", "8g", 0.0057, 0.3886, 0.5366], ["O", "8g", 0.005, 0.6883, 0.8142], ["O", "8g", 0.0164, 0.8787, 0.7349], ["O", "8g", 0.1456, 0.2939, 0.2067], ["O", "8g", 0.1491, 0.7911, 0.0436]], "relaxed_in": "r²SCAN+rVV10", "starting_structure": "a calculated one from the Materials Project"}, "values": {"filled_shells": {"K 3p": {"electrons_per_atom": 6.0, "centre_eV": -10.32, "lower_mark_eV": -10.6, "upper_mark_eV": -10.1}, "Cd 4d": {"electrons_per_atom": 10.0, "centre_eV": -5.59, "lower_mark_eV": -6.9, "upper_mark_eV": -4.1}, "Zr 4d": {"electrons_per_atom": 1.7, "centre_eV": -4.38, "lower_mark_eV": -7.7, "upper_mark_eV": -1.1}, "H 1s": {"electrons_per_atom": 0.4, "centre_eV": -6.27, "lower_mark_eV": -7.1, "upper_mark_eV": -3.3}, "C 2p": {"electrons_per_atom": 1.9, "centre_eV": -6.41, "lower_mark_eV": -10.8, "upper_mark_eV": -2.7}, "O 2p": {"electrons_per_atom": 4.8, "centre_eV": -3.22, "lower_mark_eV": -7.1, "upper_mark_eV": -0.7}}, "shares_within_0.3_eV_of_the_valence_band_top_percent": {"O 2p": 82, "C 2p": 7, "Cd 4d": 3, "the rest": 7}, "shares_within_0.3_eV_of_the_conduction_band_bottom_percent": {"C 2p": 38, "O 2p": 31, "Zr 4d": 28, "the rest": 2}, "shares_of_the_highest_filled_state_percent": {"O 2p": 82, "C 2p": 7, "Cd 4d": 4, "the rest": 7}, "shares_of_the_lowest_empty_state_percent": {"C 2p": 39, "O 2p": 31, "Zr 4d": 27, "the rest": 2}}, "ground_state": {"method": "r²SCAN+rVV10", "program": "our DFT code", "energy_above_hull_meV_per_atom": 36, "magnetic_order": "none"}, "notes_on_the_results": {"notes": ["What a shell has below the lowest energy that is counted, as in the 2s bands of N, O and F, is left out, so its count can be short. That limit may run through a band here, so the marks and centres of C 2p may depend on it.", "The highest energy at which K 3p holds most of the states is −10.06 eV, and the next band begins 2.05 eV above that."]}, "run_times": {"this_property": ["Our DFT code, r²SCAN+rVV10 single point with density of states (52 atoms, 4×4×4 k-mesh, 8×8×8 k-mesh for the density of states): 2.0 min on 16 vCPUs (AMD EPYC)."]}}